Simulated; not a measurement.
{"formula": "CdRu2O6", "space_group": "P-31m", "property": "relaxed structure and formation energy", "method": {"name": "r²SCAN", "program": "dft", "known_error": "On oxides and halides in our tests, it missed measured formation enthalpies by 0.07 eV per atom and volumes by 1% on average. Its competing phases and elements may have used any of our builds. Put on one zero, their energies agreed within 0.13 meV per atom in nine of ten, but about one magnetic run in fifty ended in another state."}, "notes": ["A learned potential took the relaxation's first steps, and DFT finished it. No distortion of lower symmetry was looked for, except any that an order of spins or orbitals brings, so the crystal may be unstable against one.", "The hull is built from a list of measured and predicted phases of these elements, in the same method. Most of those were relaxed by a learned potential and then loosely by DFT, which in a few left the potential's cell as it was.", "In our tests the cohesive energies of 22 transition metals missed by 0.4 eV per atom on average, and a compound carries its elements' errors in proportion.", "The formation energy is relative to hcp Cd, hcp Ru and O₂ molecules.", "Our list of phases has no other structure of this formula, so none was compared.", "Its gap is called direct or indirect in the zone of the magnetic cell, which is twice as large as the crystal's primitive cell and folds its bands.", "The calculation leaves out spin–orbit coupling, which is strong on Ru, and can change or remove the moments, and with them the order and any gap.", "r²SCAN can choose the wrong magnetic order, or give one to a crystal that really has none."], "caution": "Some of these results are doubtful; see the notes after them.", "structure": {"cell": {"a": 5.164, "c": 4.713}, "sites": [["Cd", "1a", 0, 0, 0], ["Ru", "2d", "1/3", "2/3", 0.5], ["O", "6k", 0.3684, 0, 0.2788]], "relaxed_in": "r²SCAN", "before_relaxation": {"source": "a calculated one from the Alexandria database", "space_group": "P-31m", "cell": {"a": 5.252, "c": 4.736}, "sites": [["Cd", "1a", 0, 0, 0], ["Ru", "2d", "1/3", "2/3", 0.5], ["O", "6k", 0.3739, 0, 0.2796]]}}, "values": {"formation_energy_eV_per_atom": -1.136, "energy_above_hull_meV_per_atom": 5, "cohesive_energy_eV_per_atom": 4.55, "band_gap_eV": 0.66, "gap_is_direct": true, "least_direct_gap_eV": 0.66, "density_g_per_cm3": 6.26, "volume_Å3_per_atom": 12.09, "magnetic_order": "antiferromagnetic", "kind_of_order_is_decided_in_this_method": true, "net_moment_μB_per_formula_unit": 0.0, "dimensions_of_bonding": 3, "is_polar": false, "nearest_neighbours_Å": {"Ru–O": 1.94, "Cd–O": 2.31}, "neighbours": {"Cd": "6 O at 2.31 Å [CdO₆ octahedron]", "Ru": "6 O at 1.94 Å [RuO₆ octahedron, angles 80 to 94°]", "O": "2 Ru at 1.94 Å (100° apart) and 1 Cd at 2.31 Å"}, "shortest_distances_of_other_pairs_Å": {"Ru–Ru": 2.98, "Cd–Ru": 3.8}, "lowest_mixture_of_other_formulas": [{"formula": "Cd2Ru2O7", "space_group": "Fd-3m", "share_of_atoms": 0.611, "formation_energy_eV_per_atom": -1.211, "structure_is_from": "the Materials Project"}, {"formula": "Ru2O5", "space_group": "C2/c", "share_of_atoms": 0.389, "formation_energy_eV_per_atom": -1.031, "structure_is_from": "Alexandria"}], "energy_above_that_mixture_meV_per_atom": 5}, "notes_on_the_results": {"notes": ["Through its 6 O, Cd shares corners with 12 Ru. Through its 6 O, Ru shares edges with 3 Ru, and corners with 6 Cd.", "Without a U, the gap in r²SCAN of a compound with moments on an open d shell can be several times too narrow."]}, "run_times": {"relaxation_and_ground_state": ["The learned potential PET-MAD, first guess at the structure, which DFT may not use (9 atoms): 19 s on 4 vCPUs (Intel Xeon).", "r²SCAN single point, 10 runs: from 6 s (9 atoms, 5×5×5 k-mesh, light settings) to 22 s (9 atoms, 8×8×8 k-mesh, spin-polarised) on 4 vCPUs (Intel Xeon), summing to 2.0 min.", "r²SCAN single point, 5 runs (18 atoms, spin-polarised): from 5 s (90 k-points, light settings) to 10 s (96 k-points, light settings) on 16 vCPUs (Intel Xeon), summing to 39 s.", "r²SCAN relaxation, 2 runs (spin-polarised, 7 steps): 13 s (18 atoms, 108 k-points) and 24 s (9 atoms, 392 k-points) on 16 vCPUs (Intel Xeon).", "r²SCAN single point with band energies, 3 runs (18 atoms, 196 k-points, spin-polarised): from 5 s (bands at 25 k-points) to 17 s (bands at 73 k-points) on 16 vCPUs, summing to 37 s.", "Together these used 39 vCPU-minutes."]}}